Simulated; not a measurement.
{"formula": "Ta5GaSn2", "space_group": "I4/mcm", "property": "orbital make-up of the electronic states", "method": {"name": "r²SCAN, with Löwdin's projections of the states", "program": "our DFT code", "known_error": "In our tests on 61 crystals, our DFT code and VASP agreed within 0.05 eV on a centre and 1 point on a share nine times in ten, but another choice of orbitals often changes a share by 10 to 60% of itself, and typically moves a centre by 0.1 eV, or by 0.3 for an early metal's d and 0.7 for a metal's p."}, "notes": ["Our DFT code projects the states on free atoms' orbitals, made orthogonal by Löwdin's method, and our own script averages over energy, so counts and shares are approximate.", "A shell's centre is the mean energy of the middle 80% of its filled states, over all its element's atoms, and its marks are the means around their 10% and 90% points. Its count includes its share of the bonds, so a formally empty shell has one too.", "Energies are from the Fermi level, and states are counted down to −17 eV. A shell may have gaps between its marks, so its centre is a mean and needn't be a level. Weight in a distant band can pull a mark far out, and the centre too.", "Densities of states are of both spins, and are converged to about 5%, except beside narrow peaks and in dips. Those at the Fermi level are averaged over about 0.1 eV, so beside a steep edge they take in its tail.", "The rest of the states lies in shells that aren't named, such as most elements' outer s, or in no orbital, as between the atoms. Most metals' empty p shells aren't projected on, so their neighbours' counts and shares take in part of that weight.", "These states are calculated without spin–orbit coupling, which would split Sn 5p and Ta 5d.", "The remaining notes are on the crystal's structure and ground state.", "r²SCAN puts grey tin, the reference for Sn, about 0.1 eV per atom too far below white tin, the metal (against the real difference in Mehl et al., arXiv:2010.07168). So a metal's formation energy can be about 0.1 eV too high for each Sn atom, as our fit to measured intermetallics also finds, with a wide scatter. That changes its energy above the hull only where elemental Sn is a competing phase."], "values": {"filled_shells": {"Ta 5d": {"electrons_per_atom": 4.1, "centre_eV": -2.26, "lower_mark_eV": -5.6, "upper_mark_eV": -0.5}, "Ga 4s": {"electrons_per_atom": 1.0, "centre_eV": -7.62, "lower_mark_eV": -9.9, "upper_mark_eV": -3.7}, "Ga 4p": {"electrons_per_atom": 2.5, "centre_eV": -3.66, "lower_mark_eV": -7.8, "upper_mark_eV": -1.5}, "Sn 5s": {"electrons_per_atom": 1.2, "centre_eV": -8.76, "lower_mark_eV": -10.2, "upper_mark_eV": -5.0}, "Sn 5p": {"electrons_per_atom": 2.9, "centre_eV": -3.79, "lower_mark_eV": -6.3, "upper_mark_eV": -1.7}}, "states_at_the_fermi_level_per_eV_per_atom": 0.56, "mean_states_per_eV_per_atom_in_ranges_from_the_fermi_level": {"−1.5 to 0 eV": 0.68, "−0.3 to 0 eV": 0.56, "0 to 0.3 eV": 0.55, "0 to 1.5 eV": 0.5}, "shares_at_the_fermi_level_percent": {"Ta 5d": 85, "Sn 5p": 5, "Ga 4p": 3, "Sn 5s": 1, "the rest": 6}, "states_at_the_fermi_level_per_eV_per_atom_of_its_element": {"Ta 5d": 0.77, "Ga 4s": 0.008, "Ga 4p": 0.12, "Sn 5s": 0.014, "Sn 5p": 0.12}}, "structure": {"cell": {"a": 10.58, "c": 5.173}, "sites": [["Ta", "4b", 0, 0.5, 0.25], ["Ta", "16k", 0.0708, 0.2183, 0], ["Ga", "4a", 0, 0, 0.25], ["Sn", "8h", 0.1689, 0.6689, 0]], "relaxed_in": "r²SCAN", "starting_structure": "a calculated one, made by putting other elements into a structure from the Materials Project or the Crystallography Open Database and relaxing it with the learned potential PET-OMat"}, "ground_state": {"method": "r²SCAN", "program": "our DFT code", "energy_above_hull_meV_per_atom": 21, "magnetic_order": "none"}, "notes_on_the_results": {"notes": ["Within 1.5 eV of the Fermi level the density of states, per eV and atom and averaged over about 0.1 eV, is highest (1.15) at −1.30 eV. Within 1.5 eV of the Fermi level it is lowest (0.26) at +0.40 eV."]}, "run_times": {"this_property": ["Our DFT code, r²SCAN single point with density of states (16 atoms, 8×8×8 k-mesh, 14×14×14 k-mesh for the density of states): 84 s on 16 vCPUs (AMD EPYC)."]}}